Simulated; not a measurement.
{"formula": "Tl3AsO4", "space_group": "P6_3", "property": "Seebeck coefficient against doping and temperature", "of": {"carriers": "holes"}, "method": {"name": "Boltzmann equation at a constant relaxation time, on r²SCAN's bands with spin–orbit coupling", "program": "The DFT code and BoltzTraP2 26.3.1", "known_error": "In our only tests with gaps over 1 eV in r²SCAN, on three oxides and TiCoSb, whose gaps reach 2.2 eV, it fell short of all 14 measured coefficients, typically by a third."}, "notes": ["BoltzTraP2 interpolated the bands from 173 k-points that symmetry leaves distinct, and misses further points near the edges by about 2 meV.", "Each mass is that of one parabolic band with as many holes and the same conductivity or Seebeck coefficient.", "The values without an axis are for grains of all orientations side by side.", "While one sign of carrier conducts, the coefficient depends on how the relaxation time changes with energy, and not on its length. The second set of values has scattering in proportion to the density of states, which in doped crystals missed measurements by more, nearly always falling short, and sometimes had the wrong sign.", "The highest power factor is sought among the dopings of 10¹⁷ to 10²¹ per cm³ that give the coefficient the carriers' own sign, and leave the Fermi level within 0.5 eV of the gap.", "Doping only moves the Fermi level in the static crystal's bands, which is crude at 10²¹ per cm³. Phonon drag and polarons are left out, and whether the crystal can be so doped or so heated isn't calculated.", "The remaining notes are on the crystal's structure and ground state.", "The gap in r²SCAN is typically 20 to 30% too narrow, by our tests."], "structure": {"cell": {"a": 8.737, "c": 5.206}, "sites": [["Tl", "6c", 0.089, 0.3623, 0], ["As", "2b", "1/3", "2/3", 0.4849], ["O", "2b", "1/3", "2/3", 0.1552], ["O", "6c", 0.1249, 0.5253, 0.5853]], "relaxed_in": "r²SCAN", "starting_structure": "a calculated one from the Materials Project"}, "values": {"net_doping_per_cm3": [1e+18, 1e+19, 1e+20, 1e+21], "seebeck_coefficient_microvolt_per_K": {"300 K": [652, 454, 256, 76], "600 K": [717, 519, 321, 131], "900 K": [756, 558, 360, 166]}, "seebeck_coefficient_with_scattering_by_density_of_states_microvolt_per_K": {"300 K": [627, 429, 237, 66], "600 K": [701, 503, 306, 118], "900 K": [739, 540, 342, 148]}, "seebeck_coefficient_by_axis_microvolt_per_K": {"a": {"300 K": [640, 442, 244, 63], "600 K": [703, 504, 306, 118], "900 K": [744, 546, 348, 157]}, "c": {"300 K": [665, 467, 270, 86], "600 K": [730, 532, 334, 141], "900 K": [766, 567, 369, 172]}}, "conductivity_over_relaxation_time_1e18_per_ohm_m_s": {"300 K": [0.016, 0.16, 1.5, 13], "600 K": [0.013, 0.13, 1.3, 12], "900 K": [0.012, 0.12, 1.2, 11]}, "conductivity_over_relaxation_time_by_axis_1e18_per_ohm_m_s": {"a": {"300 K": [0.012, 0.12, 1.2, 8.3], "600 K": [0.0093, 0.092, 0.9, 7.4], "900 K": [0.0077, 0.077, 0.76, 6.7]}, "c": {"300 K": [0.023, 0.23, 2.3, 21], "600 K": [0.021, 0.21, 2.1, 20], "900 K": [0.02, 0.2, 2.0, 19]}}, "fermi_level_below_the_valence_band_top_eV": {"300 K": [-0.14, -0.08, -0.02, 0.09], "600 K": [-0.33, -0.21, -0.08, 0.07], "900 K": [-0.53, -0.35, -0.17, 0.04]}, "conductivity_mass_in_electron_masses": {"300 K": [1.8, 1.8, 1.8, 2.2], "600 K": [2.1, 2.1, 2.1, 2.4], "900 K": [2.4, 2.4, 2.4, 2.6]}, "seebeck_mass_in_electron_masses": {"300 K": [3.4, 3.4, 3.3, 2.6], "600 K": [2.8, 2.8, 2.8, 2.5], "900 K": [2.5, 2.5, 2.5, 2.4]}, "highest_power_factor_over_relaxation_time_1e10_W_per_m_K2_s": {"300 K": 12, "600 K": 22, "900 K": 30}, "doping_at_that_power_factor_per_cm3": {"300 K": 3e+20, "600 K": 6e+20, "900 K": 9e+20}, "seebeck_coefficient_at_that_power_factor_microvolt_per_K": {"300 K": 176, "600 K": 173, "900 K": 175}, "gap_of_these_bands_eV": 2.79}, "ground_state": {"method": "r²SCAN", "program": "dft", "energy_above_hull_meV_per_atom": 0, "magnetic_order": "none"}, "notes_on_the_results": {"notes": ["The bands have a gap of 2.79 eV, against a gap of 2.88 eV without spin–orbit coupling.", "Within 0.3 eV of their top, the valence bands have maxima at a point near k = (0.33, 0.04, 0) (one valley), at M (3 valleys, 0.10 eV lower) and at K (2 valleys, 0.25 eV lower). Here k is in the reciprocal axes of the conventional cell. Valleys with a barrier of under 15 meV between them count as one."]}, "run_times": {"this_property": ["r²SCAN+SOC single point with band energies, 3 runs (16 atoms, 45 k-points): from 18 s (bands at 20 k-points) to 90 s (bands at 144 k-points) on 16 vCPUs (AMD EPYC), summing to 2.4 min.", "BoltzTraP2, band interpolation and Boltzmann transport (16 atoms, 20 bands, 173 irreducible k-points): 5 s on 4 vCPUs (AMD EPYC).", "BoltzTraP2, band interpolation and search for valleys (16 atoms, 20 bands, 173 irreducible k-points): 3 s on 4 vCPUs (AMD EPYC).", "Together these used 39 vCPU-minutes."]}}